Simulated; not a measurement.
{"formula": "Na2UO2(P2O7)", "space_group": "Pna2_1", "property": "point defect", "of": {"defect": "N on O's site", "site": ["O", "4a", 0.0437, 0.5314, 0.7764]}, "method": {"name": "r²SCAN supercell at one k-point, searched from several starting structures in PBEsol, corrected for its size, and set against HSE06's band edges", "program": "VASP 6.6.1, with our DFT code for the band edges and the permittivity, our DFT code for the search for higher spins, and pydefect 0.10.1 for the correction", "known_error": "Twenty-four acceptors' levels were 0.26 eV from measured ones on average, and mostly too deep; formation energies were 0.5 eV off for Schottky and Frenkel pairs, nearly all in halides, and a like calculation of neutral oxygen vacancies was 0.8 eV off."}, "notes": ["N₂ and O₂ are taken as no richer than at 1000 K and 1 bar, and all else is at 0 K.", "The remaining notes are on the crystal's structure and ground state.", "Where empty 5f levels set the gap, that in r²SCAN can be far narrower than a hybrid functional's, and we haven't tested it against measurement.", "With spin–orbit coupling a gap in r²SCAN is usually too narrow, so it needn't be nearer the real one than the gap without."], "caution": "Some of these results are doubtful; see the notes after them.", "structure": {"cell": {"a": 13.317, "b": 8.089, "c": 6.976}, "sites": [["Na", "4a", 0.0327, 0.017, 0], ["Na", "4a", 0.1643, 0.265, 0.2672], ["U", "4a", 0.2001, 0.7507, 0.2601], ["P", "4a", 0.0767, 0.3421, 0.7604], ["P", "4a", 0.0972, 0.7113, 0.7601], ["O", "4a", 0.0109, 0.8308, 0.7567], ["O", "4a", 0.0214, 0.7533, 0.2515], ["O", "4a", 0.0437, 0.5314, 0.7764], ["O", "4a", 0.14, 0.2915, 0.9337], ["O", "4a", 0.1447, 0.3164, 0.5882], ["O", "4a", 0.1762, 0.9697, 0.264], ["O", "4a", 0.1613, 0.7121, 0.5798], ["O", "4a", 0.1639, 0.7334, 0.9357], ["O", "4a", 0.2247, 0.5343, 0.2505]], "relaxed_in": "r²SCAN", "starting_structure": "a measured one from the Crystallography Open Database"}, "values": {"host_band_gap_eV": 4.31, "stable_charges": null, "transition_levels": [{"charges": "+1/0", "above_valence_band_eV": null, "below_conduction_band_eV": null}, {"charges": "0/-1", "above_valence_band_eV": 2.09, "below_conduction_band_eV": 2.22}], "formation_energy_with_fermi_level_at_valence_band_top_eV": {"+1": null, "0": 3.24, "-1": 5.33}, "formation_energy_with_fermi_level_in_mid_gap_eV": 3.17, "growth_for_these_energies": {"favours_the_defect": "most", "chemical_potentials_from_elements_at_0_K_eV": {"N": -1.03, "O": -2.16}, "in_equilibrium_with": ["N₂ gas at 1000 K and 1 bar", "solid Na₄P₂O₇ from the Materials Project", "solid UO(PO₄) (structure by analogy)"]}, "unpaired_electrons": {"+1": null, "0": 1, "-1": 0}, "capture_of_a_carrier": {"charge_before": 0, "captures": "electron", "zero_phonon_line_eV": 2.22, "relaxation_energy_eV": null, "mean_phonon_energy_meV": null, "huang_rhys_factor": null, "classical_barrier_to_nonradiative_capture_eV": null, "emission_peak_if_radiative_eV": null, "emission_width_at_300_K_eV": null}}, "ground_state": {"method": "r²SCAN", "program": "our DFT code", "energy_above_hull_meV_per_atom": 0, "magnetic_order": "none"}, "notes_on_the_results": {"notes": ["Charges from +1 to −1 were calculated, in a supercell of 112 atoms whose images lie 10.7 Å apart. There, at one mean-value k-point, away from Γ, VASP relaxed eleven defect structures with PBEsol, and then, with r²SCAN, the best at each charge that the defect held. A relaxation stops, often at its first step in the second functional, once it is predicted to gain under 4 meV more in the first or 8 meV in the second, and that gain is counted. One that runs out of steps may have up to 50 meV left. The size correction (after Kumagai and Oba) uses a static permittivity of 6.5 to 11.9 by axis. Of three sites it is on the one that is lowest at a charge of −1, by 0.77 and 1.45 eV in PBEsol. Its other charges were started only there, and on another site its levels may differ. Of the nine sites that O has, only three were calculated.", "Aligned by the mean electrostatic potential, HSE06's valence-band top lies 0.75 eV below r²SCAN's, and its conduction-band bottom 0.94 eV above r²SCAN's, whose gap is 2.62 eV with the supercell's settings. These values leave out spin–orbit coupling, which narrows the ground state's gap by 0.26 eV. Unless it is said below, a deep level stays put while those edges move, so its depth changes by that edge's shift.", "At a charge of −1, it has 2 P at 1.58 Å, where O had 2 P at 1.60 to 1.62 Å. At a charge of 0, with one unpaired electron and 61% of the atoms' spin on one N, it has 2 P at 1.65 Å, where O had 2 P at 1.60 to 1.62 Å, and lies 0.3 Å off the site. At a charge of +1, with two unpaired electrons and 53% of the atoms' spin on one N, it has 2 P at 1.68 Å, where O had 2 P at 1.60 to 1.62 Å.", "Where a closed shell's last filled and first empty orbitals lay close in energy and were at least partly localised, our DFT code relaxed it in r²SCAN both without spin and as a triplet. For the charge of +1, where they lay 0.07 eV apart, the triplet was then relaxed in VASP too, and there it lies 0.51 eV lower than the closed shell, and so takes its place. No state with opposed spins and no net moment was sought.", "At a charge of 0 the defect can capture an electron from the conduction-band bottom, which frees 2.22 eV. The energy that the atoms then give to phonons is uncertain, since before they move the captured carrier may lie partly in a band, so it isn't given, and nor is what follows from it. Any error in HSE06's gap passes into these energies. The electron is taken from its band's edge, though by this method it first traps itself in this crystal, by 0.95 eV, which would lower the zero-phonon line by as much.", "Much of the conduction-band bottom lies on U, whose 5f levels r²SCAN misplaces, so the defect's levels are less sure than usual.", "This method gives each carrier all of its band edge's move from r²SCAN to HSE06, or none of it, though a carrier may really take a part. Carriers that several atoms near the defect share are given none, which may leave the calculated state too low at a charge of +1. So the energy at a charge of +1 turns on that, and isn't settled. That leaves the list of stable charges and the level (+1/0) unsettled.", "By this method, the last hole at a charge of +1 is bound hardly more deeply, if at all, than one that traps itself in the perfect crystal, which gains 0.82 eV with its self-interaction avoided. So it may belong or pass to the host, and that charge may not be stable. Each charge's spin was chosen at a k-point that splits degenerate levels, and in PBEsol unless another came close there or a triplet was run as above, so a higher one may be the true one. Only the nearest neighbours are listed, so longer bonds may be left out. HSE06 often makes so wide a gap too narrow, by a few tenths of an eV or, in the widest, by over 2 eV, so levels may lie further from one edge or both than is given, and one just inside the true gap may be missed. The edges' error also passes into the formation energies of charged states, and of those with a shallow or localised carrier.", "With two or more holes, this defect may have a lower structure than the search found, since the atoms around it can then bond or move in more ways than were tried. So the values that this is likeliest to change aren't given, and the others are for the structures that were found.", "The remaining notes are on the crystal's structure and ground state.", "The ground state's band edges weren't searched for again with spin–orbit coupling, so its gap with that may be too wide."]}, "run_times": {"this_property": ["Our DFT code, r²SCAN single point (56 atoms, 18 k-points): 14 s on 16 vCPUs (AMD EPYC).", "Our DFT code, HSE06 single point (56 atoms, 18 k-points): 4.5 min on 32 vCPUs (AMD EPYC).", "Our DFT code, r²SCAN single point with band energies (56 atoms, 32 k-points, bands at 4 k-points): 23 s on 16 vCPUs (AMD EPYC).", "Our DFT code, r²SCAN DFPT Γ-point phonons, permittivity and Born charges with their ground state (56 atoms, 24 k-points, 96-point k-mesh for the field's response in a reduced basis): 2.3 h on 16 vCPUs (AMD EPYC).", "pydefect, finite-size charge corrections, 14 runs: 2 to 4 s each on 4 vCPUs, summing to 36 s.", "Our DFT code, r²SCAN relaxation of a supercell's atoms, to compare its spins, 2 runs (112 atoms, 1 k-point): 3.3 min (3 steps) and 9.7 min (spin-polarised, 5 steps) on 4 vCPUs (Intel Xeon).", "Its runs, timed or not, include those on the perfect crystal, and any on an element, but not those behind its hull of competing phases."]}}